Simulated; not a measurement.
{"property": "migration barrier of a dopant or an impurity", "host": "Ta", "host_structure": "bcc", "guest": "W", "defect": "W on a site of Ta, paired with a vacancy of Ta", "definition": "The highest point of the lowest path that was found on which the guest can travel without end in at least one direction, counted from the defect's lowest form (a form is a relaxed local minimum). As for diffusion in equilibrium, the path needn't pass through that form, though a guest that starts there has to get out of it first. Only paths on which the vacancy stays within 4.7 Å of the guest's site count, so the path has any way that the vacancy needs round the guest as well as their exchange. It leaves out the energy to form the vacancy.", "method": "Plane-wave PAW DFT in our DFT code, on the host's r²SCAN lattice, with the supercell fixed and all atoms free. Forms were relaxed from many starts and joined by climbing-image elastic bands, in r²SCAN at 420 eV, in 128 sites with 2×2×2 k-points. In all it took 8 relaxations and 9 bands in r²SCAN. r²SCAN's barrier is from single points on the deciding structures, at 520 eV with 4×4×4 k-points. It has no spin polarisation. There is no zero-point, thermal, spin–orbit or added dispersion term.", "known_errors": "r²SCAN missed 10 measured activation energies of solutes in Cu and Al by 0.23 eV on average (at worst 0.56 too low). No other host was checked. The search can miss a lower form or path. A second one, with other random starts and twice the effort, moved 3 of 97 barriers by over 0.1 eV. VASP, on the same structures, came within 0.02 eV of 18 r²SCAN barriers of closed-shell defects in hosts with a gap, on average, and 0.11 at worst.", "migration_barrier_eV": {"r2SCAN": 1.58}, "r2SCAN_barrier_is_for_travel": "in all three dimensions", "highest_hop_in_which_the_guest_moves": {"top_over_the_lowest_form_eV": {"r2SCAN": 1.58}, "top_over_its_own_lower_end_in_r2SCAN_as_relaxed_eV": 1.14}, "diffusion_by_thermal_vacancies": {"about": "The activation energy is the formation energy, less the binding (positive if they attract), plus the migration barrier, all in r²SCAN.", "r2SCAN_vacancy_formation_eV": 3.05, "r2SCAN_binding_of_the_lowest_pair_eV": 0.11, "r2SCAN_activation_energy_eV": 4.52}, "directions": {"about": "These are r²SCAN's as relaxed, and those by extent count from form A. Directions and planes are in the conventional cell, and stand for their equivalents, which together may span more dimensions than one path does. All but the lowest had a lighter search, and so are upper bounds.", "r2SCAN_barriers_by_extent_of_travel_eV": {"in all three dimensions": 1.57}}, "path": {"about": "Structures and energies here are r²SCAN's as relaxed, before the final single points, and energies count from form A. A letter stands for all of a form's copies by symmetry, and a hop may be taken either way. Up to five of the lowest forms are listed, with those on the path. Other atoms than those named may lie well off their sites.", "forms": {"A": {"r2SCAN_energy_eV": 0.0, "is": "W on a site of Ta, with a site of Ta empty 3.3 Å from its own. Nearest to the guest are 8 Ta at 2.78 to 2.80 Å and 5 Ta at 3.28 to 3.31 Å."}, "B": {"r2SCAN_energy_eV": 0.17, "is": "W on a site of Ta, with a site of Ta empty 4.7 Å from its own. Nearest to the guest are 8 Ta at 2.80 to 2.84 Å and 6 Ta at 3.31 to 3.34 Å."}, "C": {"r2SCAN_energy_eV": 0.43, "is": "W on a site of Ta, with a site of Ta empty 2.9 Å from its own. Nearest to the guest are 7 Ta at 2.80 to 2.85 Å and 6 Ta at 3.21 to 3.32 Å."}}, "hops": [{"hop": 1, "between": ["C", "A"], "largest_moves": "Ta by 2.5 Å", "r2SCAN_energies_along_it_eV": [0.43, 0.58, 0.86, 1.02, 0.72, 0.24, 0.0]}, {"hop": 2, "between": ["C", "C"], "largest_moves": "W by 2.8 Å", "r2SCAN_energies_along_it_eV": [0.43, 0.75, 1.45, 1.57, 1.55, 1.18, 0.75, 0.43], "is_the_highest": true}], "a_sequence_of_hops_that_repeats": [1, 2, 1], "at_the_highest_saddle": "Nearest to the guest are 6 Ta at 2.76 Å and at least 6 Ta at 3.44 Å."}, "r2SCAN_as_relaxed_by_sites_in_the_supercell_eV": {"128": 1.57}, "structures": {"about": "The cells are the host's r²SCAN ones. The atoms are those within 4.5 Å of the guest, in Å from it, as r²SCAN relaxed them. The saddle needn't lie beside the lowest form.", "space_group": "Im-3m (229)", "conventional_cell_ang": [[3.305, 0.0, 0.0], [0.0, 3.305, 0.0], [0.0, 0.0, 3.305]], "supercell_ang": [[0.0, 13.219, 0.0], [13.219, 0.0, 0.0], [0.0, 0.0, -13.219]], "lowest_form": ["W 0.00 0.00 0.00", "Ta -1.56 1.63 1.63", "Ta -1.56 -1.63 1.63", "Ta -1.56 1.63 -1.63", "Ta -1.56 -1.63 -1.63", "Ta 1.75 1.55 1.55", "Ta 1.75 -1.55 1.55", "Ta 1.75 1.55 -1.55", "Ta 1.75 -1.55 -1.55", "Ta -3.28 0.00 0.00", "Ta 0.06 0.00 3.31", "Ta 0.06 3.31 0.00", "Ta 0.06 -3.31 0.00", "Ta 0.06 0.00 -3.31"], "highest_saddle": ["W 0.00 0.00 0.00", "Ta 0.79 0.79 2.52", "Ta 0.79 -2.52 -0.79", "Ta -2.52 0.79 -0.79", "Ta 2.52 -0.79 0.79", "Ta -0.79 -0.79 -2.52", "Ta -0.79 2.52 0.79", "Ta -2.38 0.72 2.38", "Ta 0.72 -2.38 2.38", "Ta -2.38 -2.38 -0.72", "Ta 2.38 -0.72 -2.38", "Ta 2.38 2.38 0.72", "Ta -0.72 2.38 -2.38", "Ta -2.41 -2.41 2.41", "Ta 2.41 2.41 -2.41", "Ta -0.82 -0.82 4.21", "Ta -0.82 -4.21 0.82", "Ta -4.21 -0.82 0.82", "Ta 4.21 0.82 -0.82", "Ta 0.82 0.82 -4.21", "Ta 0.82 4.21 -0.82"]}, "warnings_in_any_run_including_those_set_aside": {"cutoff_below_recommended": "The cutoff of 420 eV is below the recommended 500 eV."}, "run_times": ["a stretch of the search, which is many r²SCAN relaxations and elastic bands, in our DFT code (127 atoms): 6,449 s on 32 vCPUs (AMD EPYC).", "r²SCAN single point, at the higher cutoff and on the finer mesh, in our DFT code, 3 runs (127 atoms): 466 to 567 s each on 16 vCPUs (AMD EPYC).", "r²SCAN relaxation and single point of a cell without the pair, in our DFT code, 3 runs (127 to 128 atoms): 562 to 767 s each on 16 vCPUs (AMD EPYC)."]}